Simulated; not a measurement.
{"formula": "Cs2RhVS4", "space_group": "Fddd", "property": "effective masses", "method": {"name": "r²SCAN+rVV10 without spin–orbit coupling or phonons, as the bare bands' conductivity masses, averaged over each edge's carriers at 300 K", "program": "The DFT code and BoltzTraP2 26.3.1"}, "notes": ["A carrier's mass is the harmonic mean over directions.", "The distance to the next band is the least at one k-point, among the states within 0.1 eV of the edge.", "The masses are averaged over magnetic domains.", "The moments are held in their order, which a real crystal may have lost at 300 K. Another order, even of nearly the same energy, can halve or double a heavy mass.", "Values are capped at 50 mₑ. A heavier mass is only rough, and the interpolation's noise can make it far too light.", "The remaining notes are on the crystal's structure and ground state.", "Without a U, the gap in r²SCAN+rVV10 of a compound with moments on an open d shell can be several times too narrow.", "r²SCAN+rVV10 can choose the wrong magnetic order, or give one to a crystal that really has none."], "caution": "Some of these results are doubtful; see the notes after them.", "values": {"electron_mass_mₑ": 28, "electron_masses_by_direction_mₑ": {"along a": 12, "along c": "over 50", "along b": "over 50"}, "electron_density_of_states_mass_mₑ": 18, "effective_density_of_conduction_states_at_300_K_per_cm3": 2e+21, "distance_to_the_next_conduction_band_of_its_spin_eV": 0.0, "hole_mass_mₑ": 2.0, "hole_masses_by_direction_mₑ": {"along a": 0.74, "along c": 6.7, "along b": 39}, "hole_density_of_states_mass_mₑ": 2.8, "effective_density_of_valence_states_at_300_K_per_cm3": 1.2e+20, "distance_to_the_next_valence_band_of_its_spin_eV": 0.0}, "structure": {"origin_choice": 2, "cell": {"a": 5.603, "b": 13.711, "c": 24.259}, "sites": [["Cs", "16g", 0.125, 0.125, 0.4475], ["Rh", "8a", 0.125, 0.125, 0.125], ["V", "8b", 0.125, 0.125, 0.625], ["S", "32h", 0.1049, 0.2837, 0.9263]], "relaxed_in": "r²SCAN+rVV10", "starting_structure": "a calculated one from the Alexandria database"}, "ground_state": {"method": "r²SCAN+rVV10", "program": "dft", "energy_above_hull_meV_per_atom": 69, "magnetic_order": "antiferromagnetic"}, "notes_on_the_results": {"notes": ["Electrons: 12.4 mₑ along a, 51 along c and 140 along b, with a harmonic mean of 27.9. Their density-of-states mass, with all bands and valleys, is 18.2 mₑ. At the edge's own wavevector, the next band of its spin lies 0.05 eV higher. Among the states within 0.1 eV of the edge, that vertical distance falls to zero.", "The gap of these bands, 0.56 eV, is well under HSE06's, 1.48, but HSE06 can overstate the gaps of such compounds, so either may be the nearer.", "The real crystal may be a metal, without these band edges.", "The magnetic cell is twice as large as the crystal's primitive cell. That folds the bands, so the next band can be the same one, brought from another wavevector.", "The remaining notes are on the crystal's structure and ground state.", "The ground state leaves out spin–orbit coupling, which is strong on Rh, and can change or remove the moments, and with them the order and any gap."], "on_the_method": {"known_error": "We have no test on magnets or on bands as narrow as its electrons', whose masses depend strongly on the functional, and whose real carriers often hop as small polarons."}}, "run_times": {"this_property": ["r²SCAN+rVV10 single point with band energies, 6 runs (32 atoms, 40 k-points, spin-polarised): from 30 s (bands at 1 k-point) to 9.3 min (bands at 320 k-points) on 16 vCPUs, summing to 25 min.", "BoltzTraP2, band interpolation and Boltzmann transport (32 atoms, 20 bands, 432 irreducible k-points): 4 s on 4 vCPUs (Intel Xeon).", "Together these used 6.6 vCPU-hours."]}}